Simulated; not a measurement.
{"formula": "Ag7PbF12", "space_group": "Cm", "property": "orbital make-up of the electronic states", "method": {"name": "r²SCAN, with Löwdin's projections of the states", "program": "our DFT code", "known_error": "In our tests on 61 crystals, our DFT code and VASP agreed within 0.05 eV on a centre and 1 point on a share nine times in ten, but another choice of orbitals often changes a share by 10 to 60% of itself, and typically moves a centre by 0.1 eV, or by 0.3 for an early metal's d and 0.7 for a metal's p."}, "notes": ["Our DFT code projects the states on free atoms' orbitals, made orthogonal by Löwdin's method, and our own script averages over energy, so counts and shares are approximate.", "A shell's centre is the mean energy of the middle 80% of its filled states, over all its element's atoms, and its marks are the means around their 10% and 90% points. Its count includes its share of the bonds, so a formally empty shell has one too.", "What a shell has below the lowest energy that is counted, as in the 2s bands of N, O and F, is left out, so its count can be short.", "Energies are from the Fermi level, and states are counted down to −12 eV, or −17 for Pb 6s. A shell may have gaps between its marks, so its centre is a mean and needn't be a level. Weight in a distant band can pull a mark far out, and the centre too.", "Densities of states are of both spins, and are converged to about 5%, except beside narrow peaks and in dips. Those at the Fermi level are averaged over about 0.1 eV, so beside a steep edge they take in its tail.", "The rest of the states lies in shells that aren't named, such as most elements' outer s, or in no orbital, as between the atoms. Most metals' empty p shells aren't projected on, so their neighbours' counts and shares take in part of that weight.", "These states are calculated without spin–orbit coupling, which would split Pb 6p.", "The remaining notes are on the crystal's structure and ground state.", "Without a U, r²SCAN can turn an insulating oxide or halide with moments into a metal.", "r²SCAN can give a metal moments that are too large, or that the real one lacks, and can choose the wrong order."], "values": {"filled_shells": {"Ag 4d": {"electrons_per_atom": 9.7, "centre_eV": -1.97, "lower_mark_eV": -4.7, "upper_mark_eV": -0.8}, "Pb 6s": {"electrons_per_atom": 1.9, "centre_eV": -5.96, "lower_mark_eV": -7.6, "upper_mark_eV": -2.1}, "Pb 6p": {"electrons_per_atom": 0.7, "centre_eV": -4.33, "lower_mark_eV": -5.5, "upper_mark_eV": -1.5}, "F 2p": {"electrons_per_atom": 5.7, "centre_eV": -4.08, "lower_mark_eV": -5.5, "upper_mark_eV": -1.5}}, "states_at_the_fermi_level_per_eV_per_atom": 0.24, "mean_states_per_eV_per_atom_in_ranges_from_the_fermi_level": {"−1.5 to 0 eV": 1.23, "−0.3 to 0 eV": 0.27, "0 to 0.3 eV": 0.23, "0 to 1.5 eV": 0.1}, "shares_at_the_fermi_level_percent": {"Ag 4d": 65, "F 2p": 31, "the rest": 3}, "states_at_the_fermi_level_per_eV_per_atom_of_its_element": {"Ag 4d": 0.44, "Pb 6s": 0.002, "Pb 6p": 0.017, "F 2p": 0.12}}, "structure": {"cell": {"a": 12.115, "b": 8.241, "c": 8.548, "beta": 134.16}, "sites": [["Ag", "2a", 0, 0, 0], ["Ag", "2a", 0.0132, 0, 0.5522], ["Ag", "2a", 0.4539, 0, 0.9257], ["Ag", "4b", 0.2604, 0.2515, 0.4846], ["Ag", "4b", 0.2814, 0.2337, 0.0188], ["Pb", "2a", 0.5365, 0, 0.5688], ["F", "2a", 0.1695, 0, 0.9655], ["F", "2a", 0.2469, 0, 0.3863], ["F", "2a", 0.786, 0, 0.9522], ["F", "2a", 0.7888, 0, 0.6019], ["F", "4b", 0.0064, 0.3264, 0.7599], ["F", "4b", 0.0319, 0.2961, 0.172], ["F", "4b", 0.21, 0.2026, 0.7115], ["F", "4b", 0.3762, 0.2716, 0.3363]], "relaxed_in": "r²SCAN", "starting_structure": "a calculated one from the Alexandria database"}, "ground_state": {"method": "r²SCAN", "program": "our DFT code", "energy_above_hull_meV_per_atom": 34, "magnetic_order": "ferromagnetic"}, "notes_on_the_results": {"notes": ["Within 1.5 eV of the Fermi level the density of states, per eV and atom and averaged over about 0.1 eV, is highest (2.66) at −1.35 eV. It stays above half of that from −1.58 to −0.98 eV, which reaches beyond those 1.5 eV. Within 1.5 eV of the Fermi level it is lowest (0.000) at the upper end of that range.", "The remaining notes are on the crystal's structure and ground state.", "The crystal's relaxation began in space group Im-3 with 20 atoms in the primitive cell, and didn't keep that symmetry.", "The ground state's Fermi level lies about 0.7 eV below a gap of about 1.5 eV, with 3 holes between them for every 20 atoms."]}, "run_times": {"this_property": ["Our DFT code, r²SCAN single point with density of states (40 atoms, 75 k-points, 600-point k-mesh for the density of states, spin-polarised): 25 min on 16 vCPUs (Intel Xeon)."]}}